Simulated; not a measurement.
{"formula": "Sr5Ni4Zn", "space_group": "C2/m", "property": "Bader charges", "method": {"name": "r²SCAN, with Bader's analysis of the density", "program": "our DFT code", "known_error": "In our tests on over 100 crystals, our DFT code's and VASP's mean charges of an element differed by 0.01 e in the median, and by about 0.3 e at most, in perchlorates, where our DFT code's match a calculation with all the electrons."}, "notes": ["Sites are numbered by element in the order of the structure's list, and are given only where an element's atoms differ by 0.05 e or more.", "A Bader charge is not an oxidation state: in a salt it's usually smaller, and in an alloy it also counts how the atoms share the space.", "Our own script averages the atoms' charges, and gives any maximum of the density on a bond between two like atoms of a non-metal or metalloid to those atoms.", "Electrons between the atoms, as in an electride, count as an atom's unless the density has a maximum there."], "caution": "The crystal's structure or ground state is in some doubt; see the notes after the results.", "structure": {"cell": {"a": 19.474, "b": 4.051, "c": 7.814, "beta": 111.57}, "sites": [["Sr", "2a", 0, 0, 0], ["Sr", "4i", 0.3106, 0, 0.7127], ["Sr", "4i", 0.3682, 0, 0.2541], ["Ni", "4i", 0.1078, 0, 0.4231], ["Ni", "4i", 0.458, 0, 0.6357], ["Zn", "2c", 0, 0, 0.5]], "relaxed_in": "r²SCAN", "starting_structure": "a calculated one from the Alexandria database"}, "values": {"mean_charges_e": {"Sr": 0.94, "Ni": -1.12, "Zn": -0.2}, "charges_of_unlike_sites_e": {"Sr1": 1.15, "Sr2": 0.77, "Sr3": 1.0, "Ni1": -1.38, "Ni2": -0.87}, "mean_basin_volumes_Å3": {"Sr": 31.1, "Ni": 28.0, "Zn": 19.3}}, "ground_state": {"method": "r²SCAN", "program": "our DFT code", "energy_above_hull_meV_per_atom": 85, "magnetic_order": "ferromagnetic", "kind_of_order_is_decided_in_this_method": false}, "notes_on_the_results": {"notes": ["The remaining notes are on the crystal's structure and ground state.", "The magnetic order is undecided, since the lowest states are too close to rank with confidence. DFT often gives a metal weak moments that the real one lacks, so this one's may not be real."]}, "run_times": {"this_property": ["Our DFT code, r²SCAN single point with Bader charges (10 atoms, 405 k-points, spin-polarised): 2.6 min on 16 vCPUs (Intel Xeon)."]}}